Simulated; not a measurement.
{"formula": "NiGa", "space_group": "Pm-3m", "property": "relaxed structure and ground state", "method": {"name": "PBE0", "program": "dft", "in_general": "The crystal is relaxed with density functional theory in a plane-wave PAW code, using PBE0, a hybrid functional with a quarter of exact exchange, with spin. DFT starts from a learned potential's guess (PET-MAD or PET-OMat) where that lies near the starting structure, and from the starting structure too where the guess goes far. A few collinear magnetic orders are tried wherever a moment survives, and the relaxation keeps the starting symmetry unless such an order lowers it. All this is at 0 K, for perfectly ordered crystals, without zero-point energy, spin–orbit coupling, a Hubbard U or long-range dispersion forces. Here r²SCAN relaxes each crystal first and searches its magnetic orders. PBE0 then relaxes it again on a coarser k-mesh, and its energy is corrected to the usual mesh by the change that r²SCAN shows between the two. In HSE06, where we tested it, that leaves an error of about 2 meV per atom in an insulator, and up to 20 in a metal. Where both functionals give a crystal no moments and a gap of over 0.15 eV, and r²SCAN shows that the coarser mesh displaces its structure, that is corrected in the same way.", "caveats": ["Elemental Ni's magnetic order and energy are in doubt, since its d orbitals have several states. In our tests in HSE06, a ferromagnet of lower symmetry lay 0.05 eV per atom below the cubic one that was compared."]}, "notes": ["PBE0 began from r²SCAN's result, and ran on a coarser k-mesh. Its energy is corrected to the usual mesh by the change that r²SCAN shows between the two, which in a metal leaves it uncertain by 5 to 20 meV per atom.", "Elemental Ni's magnetic order and energy are in doubt, since its d orbitals have several states. In our tests in HSE06, a ferromagnet of lower symmetry lay 0.05 eV per atom below the cubic one that was compared."], "values": {"volume_Å3_per_atom": 11.97, "density_g_per_cm3": 8.91, "formation_energy_eV_per_atom": -0.449, "band_gap_eV": 0.0, "magnetic_order": "none"}, "structure": {"cell": {"a": 2.882}, "sites": [["Ni", "1a", 0, 0, 0], ["Ga", "1b", 0.5, 0.5, 0.5]], "relaxed_in": "PBE0", "starting_structure": "a measured one from the Crystallography Open Database", "before_relaxation": {"space_group": "Pm-3m", "cell": {"a": 2.886}, "sites": [["Ni", "1a", 0, 0, 0], ["Ga", "1b", 0.5, 0.5, 0.5]]}}, "measured": ["Measured at an unlisted temperature: a = 2.886 Å (Guérin and Guivarc’h, Journal of Applied Physics 66, 2122, 1989; COD 1523760). The relaxed volume is 0.4% smaller."], "notes_on_the_results": {"notes": ["Relaxed NiGa: space group Pm-3m, 2 atoms in the primitive cell, 11.97 Å³ per atom, 8.91 g/cm³", "Neighbours: Ni has 8 Ga at 2.50 Å and 6 Ni at 2.88 Å. Ga has 8 Ni at 2.50 Å and 6 Ga at 2.88 Å.", "Formation energy: −0.449 eV per atom, from fcc Ni (space group Fm-3m, antiferromagnetic in the lowest state that our search found in PBE0, unlike the real metal) and α-Ga (space group Cmce).", "Magnetism: no moments. No lower state with moments came from a search in r²SCAN, or from a start with high spins in PBE0.", "r²SCAN had relaxed the crystal to 11.92 Å³ per atom.", "Band gap (PBE0): none, so it is a metal."]}, "run_times": {"this_calculation": ["r²SCAN single point, 6 runs (2 atoms): from 3 s (500 k-points, spin-polarised) to 6 s (8,788 k-points) on 4 vCPUs, summing to 23 s.", "r²SCAN relaxation, 2 runs (2 atoms): 4 s (3,456 k-points, 6 steps) and 5 s (8,192 k-points, 4 steps) on 4 vCPUs (AMD EPYC).", "PBE0 single point, 3 runs (2 atoms, 2,048 k-points): from 34 s to 2.4 min (spin-polarised) on 16 vCPUs, summing to 5.1 min.", "PBE0 relaxation (2 atoms, 2,048 k-points, 4 steps): 99 s on 16 vCPUs (AMD EPYC).", "Together these used 1.8 vCPU-hours."]}}